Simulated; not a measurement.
{"material": "amorphous B₀.₇Ca₀.₃O₁.₃₅ on 4H-SiC", "family": "amorphous insulators on GaN and silicon carbide", "design": {"channel": "4H-SiC", "host": "B", "guest": "Ca", "share": 0.3, "nitrogen": 0}, "what": "band alignment of amorphous B₀.₇Ca₀.₃O₁.₃₅ on 4H-SiC(0001)", "method": "The line-up is the mean of 10 stacks in r²SCAN, and the insulator's edges are the median of 6 vibrating cells in dielectric-dependent PBE0. All were quenched with the learned potential PET-MAD. The channel's edges are HSE06's, with spin–orbit coupling. The code is our DFT code, but for the channel's lattice and spin–orbit shift and the permittivity, which are VASP's. The interfaces are abrupt, with no interlayer. A stack has a gap if r²SCAN gives it over 0.3 eV at its one k-point. The others are averaged in, and the barriers are unsound if they are the majority. The optical permittivity is from r²SCAN in VASP.", "check_against_measurements": {"summary": "Barriers for holes were compared with 18 photoemission values from three groups, mostly of simple oxides on GaN. A change of insulator within one group's values was 0.63 eV off, against 1.03 eV for predicting no change, but among the metal oxides alone it was hardly better than predicting no change. Barriers for electrons failed the same check (1.6 eV off, no better than no change), and oxynitrides, the interface's own dipole and the other properties are unchecked.", "properties": {"barrier for holes": {"bar": "missed, with an error in a change of 0.63 eV, where 0.5 was allowed and predicting no change gives 1.03", "least_change_taken_as_resolved": "0.65 eV"}}, "failed": {"barrier for electrons": "an error in a change of 1.63 eV, against a bar of 0.50 and 1.60 for predicting no change"}}, "known_limit": "Against 12 measured cases on GaN and SiC, ten of this method's conduction edges were within about 0.8 eV, as often high as low. MgO's was about 3 eV too low, and that of an oxide of Al and Ti 1.5 eV too high. So a change in the barrier for electrons between insulators was no better than predicting none.", "caveats": ["By our own rule, a cell is partly crystallised if its cations' strongest Bragg peak is over half a perfect crystal's. Glassy ones have 0.15 to 0.4 of it, and some lie between.", "The hybrid's gaps of these glasses can miss those of real films by about 2 eV either way. Silica's is 9.9 eV against a measured 8.9 (Afanas'ev and Stesmans, 2000), and MgO's barriers on GaN are 2.3 eV for holes and 0.1 for electrons, against a measured 1.2 and 2.8 (Supardan and colleagues, 2019)."], "percent_of_stacks_with_a_gap": 100.0, "channel_gap_ev": 3.137, "values": {"electron_barrier_ev": 1.731, "hole_barrier_ev": 3.42, "insulator_gap_ev": 8.288, "density_g_cm3": 2.065, "optical_permittivity": 2.259}, "standard_errors_of_sampling": {"electron_barrier_ev": 0.167, "hole_barrier_ev": 0.161, "insulator_gap_ev": 0.101, "density_g_cm3": 0.038, "optical_permittivity": 0.028}, "partly_crystallised_but_counted_with_the_rest": {"stacks": "0 of 10", "cells_of_the_glass": "0 of 6"}, "definitions": "The barrier for holes is the channel's valence edge less the insulator's, and that for electrons is the insulator's conduction edge less the channel's. By our own rule, the glass's valence edge passes over one filled level for every 20 anions, which in oxides usually puts it 0.2 to 0.7 eV under the highest, and with nitrogen can put it further. Its conduction edge passes over up to as many empty levels that are spread over fewer than ten atoms.", "run_times": ["r²SCAN and HSE06 on the channel's crystal in our DFT code (8 atoms): 8 s on 16 vCPUs (Intel Xeon).", "melt, quench and vibrations of the glass with PET-MAD, 6 runs (127 atoms): 3,410 to 4,682 s each on 4 vCPUs (AMD EPYC).", "r²SCAN relaxation of the glass in our DFT code, 6 runs (127 atoms): 253 to 1,077 s each on 16 vCPUs (AMD EPYC, Intel Xeon).", "levels of the glass in our DFT code, once with HSE06 and twice with dielectric-dependent PBE0, 6 runs (127 atoms): 277 to 637 s each on 16 vCPUs (AMD EPYC, Intel Xeon).", "melt and quench of the insulator on the channel with PET-MAD, 10 runs (295 atoms): 788 to 1,996 s each on 16 vCPUs (AMD EPYC, Intel Xeon).", "r²SCAN relaxation of the stack in our DFT code, 10 runs (391 atoms): 202 to 588 s each on 16 vCPUs (AMD EPYC, Intel Xeon)."]}